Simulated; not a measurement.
{"formula": "VCoNi2", "space_group": "P4/mmm", "property": "magnetic ground state among collinear orders", "method": {"name": "r²SCAN", "program": "dft", "known_error": "On metals of V to Ni other than oxides and halides in our tests, it told rightly whether a magnet has a net moment or is an antiferromagnet in 82 of 96, made strong magnets' net moments 14% too large on average, and gave moments to 13 of 22 that have no magnetic order. Its competing phases and elements may have used any of our builds. Put on one zero, their energies agreed within 0.13 meV per atom in nine of ten, but about one magnetic run in fifty ended in another state."}, "notes": ["The moments are spins alone, and a site's is that within a sphere whose radius is about 0.4 of its atom's shortest bond.", "The polarisation is averaged over about 0.1 eV.", "Moments that are too large can reverse the polarisation's sign, as they do in iron.", "r²SCAN puts the magnetic metals Cr, Fe and Co too low in energy beside many of their compounds, so one that has been made can seem unstable, most of all where that element is among its competing phases.", "In our tests r²SCAN made most magnetic metals' net moments too large, a few by over half. A weak moment can be several times too large, and even a large one may not be real."], "caution": "Some of these results are doubtful; see the notes after them.", "values": {"magnetic_order": "ferrimagnetic", "kind_of_order_is_decided_in_this_method": false, "net_moment_μB_per_formula_unit": 0.11, "magnetisation_T": 0.029, "site_moments_μB": {"V": 0.87, "Co": -0.99}, "spin_polarisation_at_fermi_level_percent": 92, "list_of_orders": [{"order": "the ground state's order (spins opposed in all of the Co–V pairs at 2.46 Å, none of the Co–Co pairs at 3.48 Å, none of the V–V pairs at 3.60 Å and none of the Co–Co pairs at 3.60 Å)", "energy_meV_per_magnetic_atom": 0}, {"order": "spins opposed in all of the Co–V pairs at 2.46 Å, none of the Co–Co pairs at 3.48 Å, all of the V–V pairs at 3.60 Å and all of the Co–Co pairs at 3.60 Å (0.5 μB on V)", "energy_meV_per_magnetic_atom": 2.5}, {"order": "spins opposed in half of the Co–Co pairs at 3.48 Å and all at 3.60 Å (no moment on V)", "energy_meV_per_magnetic_atom": 13.2}]}, "structure": {"cell": {"a": 3.478, "c": 3.596}, "sites": [["V", "1a", 0, 0, 0], ["Co", "1c", 0.5, 0.5, 0], ["Ni", "2e", 0, 0.5, 0.5]], "relaxed_in": "r²SCAN", "starting_structure": "a calculated one from the Alexandria database"}, "ground_state": {"method": "r²SCAN", "program": "dft", "energy_above_hull_meV_per_atom": 49}, "notes_on_the_results": {"notes": ["Another order lies about as low in the rougher runs, and the net moment is small, so the kind of order isn't decided.", "By their coarse meshes of k-points, the list's energies can be several meV off.", "Another structure of this formula, one built by analogy with a form of TaCoNi₂, in space group Amm2, lies 25 meV per atom below the crystal.", "Spins are opposed in all of the Co–V pairs at 2.46 Å and in none of the Co–Co pairs at 3.48 Å.", "This is the lowest state found from 11 collinear starts. The list's distances and energies, per V or Co atom, are from rougher runs with fewer k-points, on the structure relaxed from parallel spins. Some spins of a parallel start turned over by themselves, so there is no relaxed parallel state to compare with. The list leaves out further states, from +13.6 up."]}}